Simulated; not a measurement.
{"material": "amorphous SiO₂/largely crystalline HfO₂ with an oxide layer of 50% Ca and 50% Na", "family": "dipole layers between amorphous silica and largely crystalline hafnia", "design": {"dopant": "Na", "codopant": "Ca", "share": 50}, "added_cations_1e14_per_cm2": {"Ca": 3.63, "Na": 3.63}, "method": "Learned potentials made this structure. NEP89 quenched the two films, and PET-MAD relaxed them, and then, with every mass set to 25 u, melted the middle of the stack at 5000 K, held it at 3200 K for 4.5 ps, cooled it to 1400 K in 9 ps and then to 100 K, and relaxed it. r²SCAN at 500 eV (PAW, Γ point, dipole correction) then relaxed it for up to 12 steps, towards 0.12 eV/Å. Atoms tagged 0 stayed where the potentials put them, and those tagged 2 moved as one body. The undoped stacks' and crystalline oxides' values were calculated beforehand in the DFT code, with the same PAW files. A threshold shift is the vacuum step of a blank, which is the same stack with a layer of HfO₂, less this stack's.", "check_against_measurements": "This method missed its check: for six elements, differences between mean shifts were 0.32 V off, where 0.25 was allowed and predicting no change gives 0.44. That supports a large change's direction, and not its size. The other quantities are unchecked. No measured shift was compared for Ca. No measured shift was compared for Na.", "limits": "There is no silicon channel, gate metal or fixed charge, and the layer was put at the interface by hand. The potentials have no explicit long-range electrostatics. PET-MAD's energies favour large dipoles more than r²SCAN's do, so it probably exaggerates differences between layers. The slab's free faces can set its gap. The melt's height is fixed by an assumed volume for each oxide, which the added thickness mostly repeats.", "note": "This is one small glass. Its step scatters from glass to glass by 0.6 to 1.2 V, depending on the layer, so only the mean of many is a prediction. A state's shares are as the DFT code divides it among the atoms, and another division would give other shares.", "zero_of_the_shifts": "The blank only adds HfO₂ to HfO₂, which should shift nothing, yet its vacuum step lies 0.26 ± 0.05 V from that of the stack with no layer, for an unknown cause. So the zero of these shifts is unsure by about that much, and those from the blank were mostly more negative than the measured ones.", "threshold_shift_of_all_cells_V": {"mean": -1.185, "standard_error": 0.087, "cells": 128, "mean_from_the_stack_with_no_layer": -0.92}, "r2SCAN": {"vacuum_step_hafnia_less_silica_eV": -0.067, "slab_gap_eV": 4.099, "highest_filled_state_shares": {"O": 0.96, "Si": 0.0, "Hf": 0.04, "Na": 0.0, "Ca": 0.0}, "lowest_empty_state_shares": {"O": 0.61, "Si": 0.16, "Hf": 0.13, "Na": 0.07, "Ca": 0.03}, "threshold_shift_V": -0.988, "largest_force_left_eV_per_angstrom": 0.09, "dopants": {"Ca": {"effective_coordination_number": 4.75, "oxygen_bond_angstrom": 2.328, "share_of_its_oxygens_on_Si": 0.71, "share_of_its_oxygens_on_Hf": 0.47}, "Na": {"effective_coordination_number": 4.0, "oxygen_bond_angstrom": 2.419, "share_of_its_oxygens_on_Si": 0.88, "share_of_its_oxygens_on_Hf": 0.38}}, "Si_O_Si_bridges": 40, "oxygens_on_one_Si": 16, "O_O_bonds": 0}, "structure_from_the_learned_potentials": {"cell_angstrom": [10.5, 10.5, 28.0], "elements": "O Si O O O Si Si Si Si O O Si O O Si O O Si O O O Si O O O O O Si Si Si O O O O O Si O Si O Si O O O Si Si O O O Si Si O O Si O Si O O O O O O Si O O Si O O O O O O Si Hf O O Hf O Hf O Hf O O Hf O Hf O O O O O Hf Hf Hf O O Hf O O O Hf O Hf O Hf O O O O Hf Hf Hf Hf O Hf O O O Hf O O O O O Hf O Hf O O O O Hf O O O O Hf O O O O O Hf O O O Na Ca Ca O Ca O O Na Ca Na O Na O", "tags": "00010110100001111010110111100011010001011100000110011110100001100101011122221121112222111111222122112222111122111222211221212211111221112122221111111111111111", "positions_angstrom": [[9.705, 2.914, 5.197], [5.353, 4.503, 6.608], [2.316, 9.972, 5.722], [5.697, 3.685, 10.721], [0.91, 6.389, 7.538], [7.477, 1.457, 15.122], [3.552, 8.575, 13.335], [0.956, 6.766, 5.939], [7.822, 7.005, 14.532], [6.154, 0.969, 7.804], [7.594, 1.298, 5.635], [10.492, 2.656, 8.348], [0.578, 3.699, 7.252], [9.636, 0.097, 9.643], [4.567, 2.508, 10.983], [1.651, 7.405, 9.863], [1.633, 10.043, 10.316], [9.18, 1.547, 5.974], [5.621, 9.989, 9.76], [6.654, 5.392, 6.229], [2.116, 5.342, 12.391], [1.604, 8.536, 11.026], [1.204, 1.643, 8.726], [0.409, 8.398, 12.046], [4.974, 4.172, 13.806], [5.038, 1.588, 12.206], [9.19, 4.17, 12.167], [7.882, 5.614, 7.234], [3.874, 9.891, 6.259], [2.011, 6.292, 8.724], [9.441, 6.728, 14.723], [6.437, 6.169, 10.067], [5.508, 2.968, 6.091], [4.074, 5.595, 10.573], [10.183, 0.298, 5.624], [0.75, 9.684, 6.187], [4.953, 0.424, 5.556], [7.931, 6.104, 9.399], [9.308, 1.839, 7.572], [2.712, 4.793, 11.009], [8.071, 2.066, 10.776], [3.13, 3.222, 11.329], [0.666, 5.363, 5.115], [6.073, 1.426, 6.238], [3.725, 6.947, 6.421], [9.153, 5.271, 6.39], [5.13, 4.514, 8.229], [1.929, 4.893, 9.566], [9.4, 2.998, 11.134], [10.303, 4.247, 5.931], [4.221, 5.457, 5.964], [10.046, 3.408, 9.702], [0.716, 0.124, 9.133], [7.646, 7.412, 12.976], [5.338, 4.99, 9.763], [3.804, 10.355, 7.823], [10.193, 1.611, 11.717], [2.442, 7.147, 5.485], [4.506, 8.368, 6.184], [0.769, 9.697, 7.821], [0.193, 8.203, 5.722], [4.802, 0.793, 13.637], [8.155, 10.064, 11.793], [7.91, 7.113, 7.885], [4.909, 0.551, 8.772], [7.306, 8.081, 15.654], [7.689, 4.542, 8.455], [4.282, 1.8, 9.573], [3.37, 6.848, 8.017], [3.027, 8.523, 11.811], [9.102, 6.453, 10.317], [8.94, 0.669, 11.036], [0.793, 6.502, 22.446], [0.785, 2.5, 20.878], [0.793, 5.025, 21.062], [4.291, 1.248, 22.458], [8.584, 9.552, 17.848], [2.433, 5.21, 17.12], [2.542, 5.352, 22.878], [7.121, 8.289, 17.625], [2.037, 7.143, 16.561], [5.849, 9.054, 19.229], [6.04, 3.912, 21.352], [6.043, 0.1, 22.885], [0.789, 1.245, 22.458], [7.789, 10.279, 21.064], [4.292, 5.485, 16.065], [2.905, 9.077, 19.216], [7.088, 5.576, 14.771], [3.108, 0.477, 17.164], [3.474, 5.295, 14.109], [2.857, 2.228, 16.133], [7.791, 6.501, 22.449], [4.288, 7.749, 20.87], [0.791, 10.28, 21.056], [5.918, 4.223, 15.816], [2.54, 2.542, 22.832], [7.786, 2.502, 20.872], [0.399, 4.872, 17.228], [4.407, 10.435, 18.666], [6.043, 7.791, 22.826], [7.79, 1.25, 22.456], [4.292, 10.276, 21.069], [2.541, 3.91, 21.356], [7.551, 1.419, 16.748], [2.55, 9.14, 14.457], [3.027, 5.898, 18.852], [6.134, 0.769, 14.526], [6.041, 9.163, 21.354], [9.54, 9.166, 21.342], [2.499, 9.082, 16.415], [9.599, 0.44, 16.82], [7.472, 4.112, 17.22], [4.292, 6.496, 22.453], [2.535, 7.794, 22.823], [9.533, 2.546, 22.834], [7.787, 7.751, 20.863], [0.364, 3.114, 18.238], [2.382, 3.271, 18.006], [9.542, 5.356, 22.876], [4.29, 5.025, 21.063], [4.725, 2.755, 16.393], [9.541, 7.797, 22.813], [4.23, 7.406, 18.852], [4.288, 2.498, 20.873], [2.54, 9.162, 21.348], [4.752, 9.702, 13.189], [8.524, 6.9, 17.981], [9.278, 4.085, 19.256], [3.426, 1.328, 14.292], [7.648, 5.352, 18.845], [9.542, 0.102, 22.874], [6.041, 5.35, 22.877], [5.879, 1.18, 18.868], [0.556, 9.526, 16.568], [7.415, 2.326, 18.634], [2.536, 0.1, 22.877], [6.027, 6.578, 18.416], [7.79, 5.029, 21.061], [0.793, 7.751, 20.86], [6.038, 2.542, 22.827], [9.539, 3.914, 21.357], [6.269, 3.9, 19.333], [9.425, 1.628, 18.5], [2.297, 4.06, 15.25], [9.393, 9.33, 13.511], [9.954, 6.414, 12.354], [6.98, 4.304, 12.781], [4.473, 8.755, 17.218], [6.345, 8.824, 11.622], [0.595, 1.972, 16.556], [8.859, 0.616, 14.868], [7.63, 9.616, 8.49], [10.281, 7.289, 16.746], [1.816, 1.401, 12.463], [7.397, 2.999, 14.64], [9.255, 4.366, 15.468], [4.141, 7.144, 13.713]]}, "structure_after_r2SCAN": {"cell_angstrom": [10.5, 10.5, 28.0], "elements": "O Si O O O Si Si Si Si O O Si O O Si O O Si O O O Si O O O O O Si Si Si O O O O O Si O Si O Si O O O Si Si O O O Si Si O O Si O Si O O O O O O Si O O Si O O O O O O Si Hf O O Hf O Hf O Hf O O Hf O Hf O O O O O Hf Hf Hf O O Hf O O O Hf O Hf O Hf O O O O Hf Hf Hf Hf O Hf O O O Hf O O O O O Hf O Hf O O O O Hf O O O O Hf O O O O O Hf O O O Na Ca Ca O Ca O O Na Ca Na O Na O", "tags": "00010110100001111010110111100011010001011100000110011110100001100101011122221121112222111111222122112222111122111222211221212211111221112122221111111111111111", "positions_angstrom": [[9.705, 2.914, 5.197], [5.353, 4.503, 6.608], [2.316, 9.972, 5.722], [5.698, 3.69, 10.704], [0.91, 6.389, 7.538], [7.449, 1.457, 14.927], [3.539, 8.524, 13.272], [0.956, 6.766, 5.939], [7.71, 6.995, 14.364], [6.154, 0.969, 7.804], [7.594, 1.298, 5.635], [10.492, 2.656, 8.348], [0.578, 3.699, 7.252], [9.632, 0.067, 9.623], [4.566, 2.514, 10.954], [1.626, 7.4, 9.838], [1.628, 10.047, 10.311], [9.18, 1.547, 5.974], [5.612, 9.975, 9.742], [6.654, 5.392, 6.229], [2.025, 5.344, 12.309], [1.595, 8.527, 10.998], [1.204, 1.643, 8.726], [0.397, 8.378, 12.007], [4.946, 4.187, 13.661], [5.005, 1.532, 12.125], [9.128, 4.134, 12.123], [7.882, 5.614, 7.234], [3.874, 9.891, 6.259], [2.011, 6.292, 8.724], [9.35, 6.907, 14.544], [6.433, 6.166, 10.05], [5.508, 2.968, 6.091], [4.056, 5.595, 10.56], [10.183, 0.298, 5.624], [0.75, 9.684, 6.187], [4.953, 0.424, 5.556], [7.935, 6.091, 9.394], [9.308, 1.839, 7.572], [2.688, 4.778, 10.968], [8.033, 1.982, 10.731], [3.128, 3.225, 11.296], [0.666, 5.363, 5.115], [6.073, 1.426, 6.238], [3.725, 6.947, 6.421], [9.153, 5.271, 6.39], [5.13, 4.514, 8.229], [1.929, 4.873, 9.519], [9.337, 2.933, 11.126], [10.303, 4.247, 5.931], [4.221, 5.457, 5.964], [10.019, 3.368, 9.709], [0.707, 0.124, 9.129], [7.457, 7.076, 12.755], [5.326, 4.991, 9.759], [3.804, 10.355, 7.823], [10.137, 1.556, 11.715], [2.442, 7.147, 5.485], [4.506, 8.368, 6.184], [0.769, 9.697, 7.821], [0.193, 8.203, 5.722], [4.759, 0.744, 13.546], [8.144, 9.943, 11.737], [7.91, 7.113, 7.885], [4.909, 0.551, 8.772], [7.069, 8.158, 15.3], [7.689, 4.542, 8.455], [4.283, 1.817, 9.536], [3.37, 6.848, 8.017], [3.029, 8.49, 11.74], [9.134, 6.415, 10.28], [8.907, 0.599, 11.024], [0.68, 6.366, 22.202], [0.672, 2.364, 20.634], [0.68, 4.89, 20.818], [4.178, 1.112, 22.215], [8.456, 9.399, 17.507], [2.322, 5.124, 16.994], [2.429, 5.216, 22.634], [6.916, 8.21, 17.299], [2.001, 7.103, 16.531], [5.756, 8.95, 19.016], [5.927, 3.776, 21.108], [5.93, -0.036, 22.641], [0.676, 1.109, 22.214], [7.676, 10.143, 20.82], [4.207, 5.431, 15.934], [2.785, 8.967, 18.923], [7.083, 5.565, 14.801], [3.052, 0.434, 17.029], [3.431, 5.256, 14.02], [2.765, 2.159, 15.983], [7.678, 6.365, 22.205], [4.174, 7.613, 20.627], [0.678, 10.144, 20.813], [5.849, 4.147, 15.68], [2.426, 2.406, 22.589], [7.673, 2.366, 20.629], [0.311, 4.803, 17.09], [4.366, 10.379, 18.512], [5.93, 7.655, 22.582], [7.677, 1.114, 22.213], [4.179, 10.14, 20.826], [2.428, 3.774, 21.113], [7.542, 1.404, 16.549], [2.502, 9.056, 14.369], [2.933, 5.776, 18.725], [6.079, 0.743, 14.439], [5.928, 9.027, 21.11], [9.427, 9.03, 21.099], [2.435, 9.049, 16.343], [9.517, 0.373, 16.631], [7.395, 4.012, 17.048], [4.178, 6.36, 22.21], [2.422, 7.658, 22.58], [9.42, 2.41, 22.591], [7.674, 7.615, 20.62], [0.278, 3.004, 18.085], [2.286, 3.196, 17.881], [9.429, 5.221, 22.632], [4.177, 4.889, 20.819], [4.62, 2.715, 16.246], [9.428, 7.661, 22.57], [4.095, 7.31, 18.604], [4.174, 2.362, 20.629], [2.426, 9.026, 21.105], [4.729, 9.652, 13.121], [8.303, 6.759, 17.56], [9.14, 3.956, 19.019], [3.357, 1.258, 14.162], [7.514, 5.299, 18.642], [9.429, -0.034, 22.63], [5.928, 5.214, 22.633], [5.85, 1.084, 18.626], [0.493, 9.487, 16.409], [7.377, 2.27, 18.427], [2.423, -0.036, 22.633], [5.892, 6.49, 18.185], [7.677, 4.893, 20.817], [0.68, 7.615, 20.616], [5.925, 2.407, 22.584], [9.426, 3.778, 21.114], [6.156, 3.817, 19.095], [9.363, 1.484, 18.34], [2.219, 4.001, 15.113], [9.454, 9.262, 13.493], [10.029, 6.341, 12.295], [6.955, 4.597, 12.688], [4.478, 8.717, 16.986], [6.286, 8.741, 11.564], [0.532, 1.898, 16.393], [8.823, 0.615, 14.655], [7.633, 9.608, 8.513], [10.197, 7.305, 16.653], [1.794, 1.239, 12.336], [7.314, 2.993, 14.45], [9.126, 4.381, 15.399], [4.132, 7.086, 13.599]]}, "run_times": ["melt and quench of 2 cells with the learned potential PET-MAD, 64 runs (158 atoms): 2,185 to 5,118 s each on 4 vCPUs (AMD EPYC, Intel Xeon).", "r²SCAN relaxation, 128 runs (158 atoms): 114 to 1,376 s each on 16 vCPUs (AMD EPYC, Intel Xeon).", "HSE06 single point, 4 runs (158 atoms): 381 to 628 s each on 16 vCPUs (AMD EPYC)."]}